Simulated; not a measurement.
{"formula": "Pb2B5O9Br", "space_group": "Pnn2", "property": "electric field gradients and quadrupole couplings", "method": {"name": "r²SCAN", "program": "dft", "known_error": "In our tests on 74 crystals, 83 quadrupole couplings of various elements lay typically 10% from the measured ones, and within 25% four times in five, though small ones can be far off."}, "notes": ["The gradients are for atoms at rest. Vzz is the tensor's principal value of largest size. A coupling is the size of eQVzz/h, for the isotope's tabulated quadrupole moment Q (Stone, IAEA, INDC(NDS)-0833, 2021). A site's number counts its element's sites in the structure's order.", "Spin–orbit coupling is left out, which can move the gradients at and beside Pb. In our tests it moved some heavy elements' by next to nothing, and Bi's in Bi₂Se₃ by over half.", "We haven't compared a gradient at Pb1 and Pb2 with measurement, so the known error doesn't cover it.", "The remaining notes are on the crystal's structure and ground state.", "The gap in r²SCAN is typically 20 to 30% too narrow, by our tests.", "With spin–orbit coupling a gap in r²SCAN is usually too narrow, so it needn't be nearer the real one than the gap without."], "caution": "Some of these results are doubtful; see the notes after them.", "structure": {"cell": {"a": 11.478, "b": 11.56, "c": 6.543}, "sites": [["Pb", "4c", 0.0438, 0.2432, 0], ["Pb", "4c", 0.2363, 0.4719, 0.3361], ["B", "4c", 0.0052, 0.7502, 0.479], ["B", "4c", 0.1787, 0.7296, 0.7035], ["B", "4c", 0.2014, 0.819, 0.3519], ["B", "4c", 0.217, 0.2121, 0.5366], ["B", "4c", 0.2329, 0.0421, 0.3141], ["O", "4c", 0.0519, 0.7176, 0.6623], ["O", "4c", 0.0751, 0.7917, 0.3265], ["O", "4c", 0.1107, 0.2642, 0.4394], ["O", "4c", 0.186, 0.7617, 0.919], ["O", "4c", 0.2123, 0.0833, 0.5067], ["O", "4c", 0.2254, 0.9302, 0.2553], ["O", "4c", 0.226, 0.2307, 0.7537], ["O", "4c", 0.2287, 0.8205, 0.5728], ["O", "4c", 0.2375, 0.6192, 0.6613], ["Br", "2a", 0, 0, 0.8452], ["Br", "2b", 0, 0.5, 0.0955]], "relaxed_in": "r²SCAN", "starting_structure": "a measured one from the Crystallography Open Database"}, "values": {"sites": {"Pb1": {"Vzz_1e21_V_per_m2": 6.67, "asymmetry": 0.94}, "Pb2": {"Vzz_1e21_V_per_m2": 8.66, "asymmetry": 0.92}, "B1": {"Vzz_1e21_V_per_m2": 2.63, "asymmetry": 0.11, "isotope": "11B", "quadrupole_coupling_size_MHz": 2.58, "highest_NQR_line_MHz": 1.29}, "B2": {"Vzz_1e21_V_per_m2": -0.32, "asymmetry": 0.5, "isotope": "11B", "quadrupole_coupling_size_MHz": 0.314, "highest_NQR_line_MHz": 0.163}, "B3": {"Vzz_1e21_V_per_m2": 0.29, "asymmetry": 0.98, "isotope": "11B", "quadrupole_coupling_size_MHz": 0.285, "highest_NQR_line_MHz": 0.164}, "B4": {"Vzz_1e21_V_per_m2": -0.54, "asymmetry": 0.54, "isotope": "11B", "quadrupole_coupling_size_MHz": 0.529, "highest_NQR_line_MHz": 0.277}, "B5": {"Vzz_1e21_V_per_m2": 2.49, "asymmetry": 0.14, "isotope": "11B", "quadrupole_coupling_size_MHz": 2.44, "highest_NQR_line_MHz": 1.23}, "O1": {"Vzz_1e21_V_per_m2": 6.97, "asymmetry": 0.5, "isotope": "17O", "quadrupole_coupling_size_MHz": 4.31, "highest_NQR_line_MHz": 1.24}, "O2": {"Vzz_1e21_V_per_m2": 7.72, "asymmetry": 0.32, "isotope": "17O", "quadrupole_coupling_size_MHz": 4.78, "highest_NQR_line_MHz": 1.4}, "O3": {"Vzz_1e21_V_per_m2": 9.25, "asymmetry": 0.95, "isotope": "17O", "quadrupole_coupling_size_MHz": 5.73, "highest_NQR_line_MHz": 1.53}, "O4": {"Vzz_1e21_V_per_m2": 7.65, "asymmetry": 0.69, "isotope": "17O", "quadrupole_coupling_size_MHz": 4.73, "highest_NQR_line_MHz": 1.32}, "O5": {"Vzz_1e21_V_per_m2": 7.34, "asymmetry": 0.54, "isotope": "17O", "quadrupole_coupling_size_MHz": 4.54, "highest_NQR_line_MHz": 1.3}, "O6": {"Vzz_1e21_V_per_m2": 9.3, "asymmetry": 0.17, "isotope": "17O", "quadrupole_coupling_size_MHz": 5.76, "highest_NQR_line_MHz": 1.72}, "O7": {"Vzz_1e21_V_per_m2": 9.06, "asymmetry": 0.72, "isotope": "17O", "quadrupole_coupling_size_MHz": 5.61, "highest_NQR_line_MHz": 1.55}, "O8": {"Vzz_1e21_V_per_m2": -8.01, "asymmetry": 0.92, "isotope": "17O", "quadrupole_coupling_size_MHz": 4.96, "highest_NQR_line_MHz": 1.33}, "O9": {"Vzz_1e21_V_per_m2": 8.02, "asymmetry": 0.53, "isotope": "17O", "quadrupole_coupling_size_MHz": 4.97, "highest_NQR_line_MHz": 1.42}, "Br1": {"Vzz_1e21_V_per_m2": -15.4, "asymmetry": 0.47, "Vzz_axis": "along c", "isotope": "79Br", "quadrupole_coupling_size_MHz": 115, "highest_NQR_line_MHz": 59.6}, "Br2": {"Vzz_1e21_V_per_m2": 11.4, "asymmetry": 0.11, "Vzz_axis": "at 21° to its shortest bond (to Pb)", "isotope": "79Br", "quadrupole_coupling_size_MHz": 85.0, "highest_NQR_line_MHz": 42.6}}}, "ground_state": {"method": "r²SCAN", "program": "dft", "energy_above_hull_meV_per_atom": 0, "magnetic_order": "none"}, "notes_on_the_results": {"notes": ["By Löwdin's projections, Br1's p orbital along the axis of Vzz holds 1.90 electrons, and the two across it 1.73 each on average; Br2's p orbital along the axis of Vzz holds 1.72 electrons, and the two across it 1.84 each on average. These counts move charge from anions to cations, so they compare only between sites with like neighbours, and to about 0.03 electron. In our tests an imbalance of under 0.2 electron followed the gradient poorly.", "Where the asymmetry is near 1, Vzz's sign and axis say little.", "The remaining notes are on the crystal's structure and ground state.", "The ground state's band edges weren't searched for again with spin–orbit coupling, so its gap with that may be too wide."]}, "run_times": {"this_property": ["r²SCAN single point with electric field gradients (68 atoms, 54 k-points): 71 s on 16 vCPUs (Intel Xeon).", "r²SCAN single point (68 atoms, 54 k-points): 41 s on 16 vCPUs (AMD EPYC).", "Together these used 30 vCPU-minutes."]}}